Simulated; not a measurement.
{"formula": "FeAl6Ge2", "space_group": "P-62m", "property": "magnetocrystalline anisotropy and orbital moments", "method": {"name": "r²SCAN with spin–orbit coupling, by second variation with a local stand-in for r²SCAN's exchange–correlation kernel in the spins' response", "program": "dft", "known_error": "On 20 ferromagnetic metals in our tests, given their measured structures and orders, it had the measured easy direction for 15 and the anisotropy constant within a factor of two for 10, but another order can reverse its sign."}, "notes": ["Orbital moments are means over a site's atoms, within atomic spheres, in second variation, and positive where parallel to the atom's spin.", "The finest k-mesh has 1,296 points, with 158 empty bands and a smearing of 0.1 eV.", "The anisotropy is for 0 K, and includes the dipolar energy. We haven't tested the orbital moments against measurements.", "The remaining notes are on the crystal's structure and ground state.", "r²SCAN puts the magnetic metals Cr, Fe and Co too low in energy beside many of their compounds, so one that has been made can seem unstable, most of all where that element is among its competing phases.", "r²SCAN can give a metal moments that are too large, or that the real one lacks, and can choose the wrong order."], "caution": "Some of these results are doubtful; see the notes after them.", "structure": {"cell": {"a": 6.725, "c": 3.629}, "sites": [["Fe", "1a", 0, 0, 0], ["Al", "3f", 0.3671, 0, 0], ["Al", "3g", 0.7527, 0, 0.5], ["Ge", "2d", "1/3", "2/3", 0.5]], "relaxed_in": "r²SCAN", "starting_structure": "a calculated one from the Alexandria database"}, "values": {"anisotropy_constant_MJ_per_m3": 0.037, "anisotropy_energy_meV_per_magnetic_atom": 0.033, "easy_axis": "c", "hard_axis": "[120]", "direction_is_clear_of_the_k_point_error": true, "orbital_moments_μB": {"spins along c": {"Fe": 0.014}, "spins along a": {"Fe": 0.022}}}, "ground_state": {"method": "r²SCAN", "program": "dft", "energy_above_hull_meV_per_atom": 81, "magnetic_order": "antiferromagnetic", "kind_of_order_is_decided_in_this_method": false}, "notes_on_the_results": {"notes": ["In the calculated order, spins are parallel out to 3.63 Å, and opposed in 2/3 of the Fe–Fe pairs at 6.73 Å and in none at 7.26 Å. The real crystal's pattern can be another.", "Spin–orbit coupling is added to the collinear state by second variation. In r²SCAN the spin moments within atomic spheres are Fe ±1.02 μB.", "The easiest direction is c. Spins along a cost 0.0329 meV per magnetic atom more, and along [120], the hardest, 0.0404. The barrier between the first two is K = 0.0371 MJ/m³, to within about 0.0016 from the k-points and their smearing. The order has less symmetry than the crystal, and this is for the domain whose spins are reversed by the shortest step along [110] and kept by that along a.", "In meV per magnetic atom, the energy along a less that along c is made of +0.0292 from spin–orbit coupling in second variation and +0.0037 from the dipolar fields of every atom's moment (without a sample's shape). Half the change in each element's spin–orbit energy is Fe +0.0345, Al −0.0005, Ge −0.0047. That splits what two elements cause together equally between them, and would add up to the first part if second order were exact.", "The DFT code's own check of how the spins respond is poor here, so second variation may be far off a self-consistent result.", "The remaining notes are on the crystal's structure and ground state.", "The magnetic order is undecided, since the lowest states are too close to rank with confidence."]}, "run_times": {"this_property": ["r²SCAN single point with force-theorem magnetic anisotropy, 2 runs (18 atoms, 162 k-points, spin-polarised): 81 s and 7.5 min (1,296-point k-mesh for the non-self-consistent bands) on 16 vCPUs (AMD EPYC).", "pymatgen, Ewald sums of magnetic dipoles: 1 s on 4 vCPUs (AMD EPYC).", "Together these used 2.4 vCPU-hours."]}}